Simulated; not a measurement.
{"formula": "YTaO4", "space_group": "I4_1/a", "property": "point defect", "of": {"defect": "F on O's site"}, "method": {"name": "HSE06 supercell at one k-point, with the atoms held where r²SCAN left them after a search in PBEsol, and corrected for its size", "program": "VASP 6.6.1, with our DFT code for the band gap and the permittivities, and pydefect 0.10.1 for the correction"}, "notes": ["Charges from +1 to −3 were calculated, in a supercell of 60 atoms whose images lie 9.9 Å apart. There, at one mean-value k-point, away from Γ, VASP relaxed 18 defect structures with PBEsol, and then, with r²SCAN, the best at each charge that the defect held. A relaxation stops, often at its first step in the second functional, once it is predicted to gain under 4 meV more in the first or 8 meV in the second, and that gain is counted. One that runs out of steps may have up to 50 meV left. The size correction (after Kumagai and Oba) uses a static permittivity of 15 to 21 by axis.", "Only the nearest neighbours are listed, so longer bonds may be left out.", "In such a compound of Ta, HSE06's gap may be too wide as well as too narrow, and the levels' depths err with it.", "The remaining notes are on the crystal's structure and ground state.", "In a wide-gap oxide of Ti, V, Nb, Ta, Mo or W, the gap in r²SCAN is typically 0 to 15% below the measured edge of absorption, by our tests."], "caution": "Some of these results are doubtful; see the notes after them.", "structure": {"origin_choice": 2, "cell": {"a": 5.198, "c": 10.96}, "sites": [["Y", "4a", 0, 0.25, 0.125], ["Ta", "4b", 0, 0.25, 0.625], ["O", "16f", 0.1793, 0.0015, 0.7156]], "relaxed_in": "r²SCAN", "starting_structure": "a guess, made by putting other elements into another crystal's structure, and relaxing or resizing it with learned potentials"}, "values": {"host_band_gap_eV": 6.06, "stable_charges": null, "transition_levels": [{"charges": "+1/0", "above_valence_band_eV": 4.86, "below_conduction_band_eV": 1.2}]}, "ground_state": {"method": "r²SCAN", "program": "our DFT code", "energy_above_hull_meV_per_atom": 15, "magnetic_order": "none"}, "notes_on_the_results": {"notes": ["VASP then ran HSE06 on five of the defect's structures and on the perfect cell, with the atoms held. Those are the states that were stable in r²SCAN or might become so, and the hybrid hasn't tested any other charge. The valence-band top is the perfect cell's highest level, moved by r²SCAN's step from its k-point to the true top, and the gap of 6.1 eV is HSE06's by our DFT code. These values leave out spin–orbit coupling, which narrows the ground state's gap by 0.02 eV.", "The study in r²SCAN has these doubts. The closed shell at a charge of −1 came out unstable beside a stable open one, from whose structure it wasn't started. So a lower form or spin of it may have been missed, and its energy and levels aren't settled. A charge more negative than −1 would be unusual for this defect, and isn't counted. Its last electrons may be trapped on the host's atoms beside it. Whether a charge more negative than −1 is stable isn't known, since that turns on an energy that this method can't give. The hybrid ran only on its structures, so a level beside a charge of −1 and −3 isn't settled here either.", "As the Fermi level rises through the gap, the defect's charge seems to go from +1 to 0, then −3. (+1/0) lies 4.86 eV above the valence-band top and 1.20 eV below the conduction-band bottom. (0/−3) isn't settled, and came out 5.12 eV above the valence-band top and 0.93 eV below the conduction-band bottom. It takes more than one electron at once (negative U), and there the charge −1 lies 0.54 eV higher and −2 lies 0.12 eV higher.", "Counting from the valence-band top, the study from r²SCAN's energies, in the same gap, has (+1/0) at 4.92 eV; (0/−3) at 5.11 eV. Not all of that study's levels are settled.", "At a charge of +1, it has 1 Ta at 2.04 Å and 2 Y at 2.39 to 2.50 Å, where O had 1 Ta at 1.88 Å and 2 Y at 2.34 to 2.37 Å. At a charge of 0, with one unpaired electron and 88% of the atoms' spin on one Ta, it has 1 Ta at 2.11 Å and 2 Y at 2.36 to 2.43 Å, where O had 1 Ta at 1.88 Å and 2 Y at 2.34 to 2.37 Å. At a charge of −3, it has 2 Y at 2.27 to 2.47 Å, 1 Ta at 2.54 Å and 3 O at 2.64 to 2.68 Å, where O had 1 Ta at 1.88 Å, 2 Y at 2.34 to 2.37 Å and 3 O at 2.71 to 2.79 Å, and one Ta atom has moved 0.8 Å away from the defect's site.", "The remaining notes are on the crystal's structure and ground state.", "The crystal lies 15 meV per atom above another structure of this formula, a measured one (COD 1535553) in space group P2/c."], "on_the_method": {"known_error": "Twenty donors' levels were 0.13 eV from measured ones on average, but the eight deeper than 0.1 eV were 0.3 off and the worst 1.2."}}, "run_times": {"this_property": ["Our DFT code, r²SCAN single point (12 atoms, 75 k-points): 7 s on 4 vCPUs (Intel Xeon).", "Our DFT code, HSE06 single point with band energies (12 atoms, 32 k-points, bands at 4 k-points): 28 s on 16 vCPUs (Intel Xeon).", "Our DFT code, r²SCAN single point with band energies (12 atoms, 128 k-points, bands at 4 k-points): 9 s on 4 vCPUs (Intel Xeon).", "Our DFT code, r²SCAN DFPT Γ-point phonons, permittivity and Born charges with their ground state (12 atoms, 75 k-points, further k-points of its own for the field's response): 15 s on 16 vCPUs (AMD EPYC).", "pydefect, finite-size charge corrections, 23 runs: 2 to 3 s each on 4 vCPUs, summing to 55 s.", "Its runs, timed or not, include those on the perfect crystal, and the semilocal search for the defect's structures."]}}